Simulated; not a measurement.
{"formula": "Ag7Au4Sb", "space_group": "C2/m", "property": "Bader charges", "method": {"name": "r²SCAN, with Bader's analysis of the density", "program": "our DFT code", "known_error": "In our tests on over 100 crystals, our DFT code's and VASP's mean charges of an element differed by 0.01 e in the median, and by about 0.3 e at most, in perchlorates, where our DFT code's match a calculation with all the electrons."}, "notes": ["Sites are numbered by element in the order of the structure's list, and are given only where an element's atoms differ by 0.05 e or more.", "A Bader charge is not an oxidation state: in a salt it's usually smaller, and in an alloy it also counts how the atoms share the space.", "Our own script averages the atoms' charges, and gives any maximum of the density on a bond between two like atoms of a non-metal or metalloid to those atoms.", "Electrons between the atoms, as in an electride, count as an atom's unless the density has a maximum there.", "The values leave out spin–orbit coupling."], "structure": {"cell": {"a": 9.319, "b": 4.15, "c": 11.879, "beta": 109.63}, "sites": [["Ag", "2a", 0, 0, 0], ["Ag", "4i", 0.0001, 0, 0.2419], ["Ag", "4i", 0.3318, 0, 0.5911], ["Ag", "4i", 0.3356, 0, 0.838], ["Au", "4i", 0.3316, 0, 0.3241], ["Au", "4i", 0.3323, 0, 0.0808], ["Sb", "2c", 0, 0, 0.5]], "relaxed_in": "r²SCAN", "starting_structure": "a calculated one from the Alexandria database"}, "values": {"mean_charges_e": {"Ag": 0.15, "Au": -0.32, "Sb": 0.24}, "charges_of_unlike_sites_e": {"Ag1": 0.17, "Ag2": 0.14, "Ag3": 0.11, "Ag4": 0.17, "Au1": -0.37, "Au2": -0.26}, "mean_basin_volumes_Å3": {"Ag": 16.5, "Au": 19.8, "Sb": 21.2}}, "ground_state": {"method": "r²SCAN", "program": "our DFT code", "energy_above_hull_meV_per_atom": 36, "magnetic_order": "none"}, "run_times": {"this_property": ["Our DFT code, r²SCAN single point with Bader charges (12 atoms, 432 k-points): 23 s on 16 vCPUs (AMD EPYC)."]}}